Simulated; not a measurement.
{"formula": "V6NiGe", "space_group": "Pm-3", "property": "magnetocrystalline anisotropy and orbital moments", "method": {"name": "r²SCAN with spin–orbit coupling, by second variation with a local stand-in for r²SCAN's exchange–correlation kernel in the spins' response", "program": "dft", "known_error": "We haven't tested its orbital moments against measurements."}, "notes": ["Orbital moments are means over a site's atoms, within atomic spheres, in second variation, and positive where parallel to the atom's spin.", "The finest k-mesh has 432 points, with 68 empty bands and a smearing of 0.1 eV."], "caution": "The crystal's structure or ground state is in some doubt; see the notes after the results.", "structure": {"cell": {"a": 4.692}, "sites": [["V", "6f", 0.2443, 0, 0.5], ["Ni", "1a", 0, 0, 0], ["Ge", "1b", 0.5, 0.5, 0.5]], "relaxed_in": "r²SCAN", "starting_structure": "a calculated one from the Open Quantum Materials Database"}, "values": {"anisotropy_constant_MJ_per_m3": null, "spin_magnetisation_T": 0.35, "orbital_moments_μB": {"spins along a": {"V": -0.005, "Ni": 0.021}}}, "ground_state": {"method": "r²SCAN", "program": "dft", "energy_above_hull_meV_per_atom": 32, "magnetic_order": "ferromagnetic"}, "notes_on_the_results": {"notes": ["Spin–orbit coupling is added to the collinear state by second variation. In r²SCAN the spin moments within atomic spheres are V 0.34, Ni 0.40 μB.", "The crystal and its order are cubic, so to second order in the coupling no direction is favoured. The fourth-order constant that is left isn't calculated. In a metal it is usually some hundredths of a MJ/m³, but can be much more where an atom has a large orbital moment.", "The remaining notes are on the crystal's structure and ground state.", "DFT often gives a metal weak moments that the real one lacks, so this one's may not be real."]}, "run_times": {"this_property": ["r²SCAN single point with force-theorem magnetic anisotropy (8 atoms, 432 k-points, spin-polarised): 40 s on 4 vCPUs (AMD EPYC)."]}}